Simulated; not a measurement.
{"property": "adsorption energy", "adsorbate": "ZrCp(NMe2)3", "adsorbate_name": "(cyclopentadienyl)tris(dimethylamido)zirconium", "adsorbate_formula": "C11H23N3Zr", "surface": "bare CoSi₂(111), ending in a Si–Co–Si trilayer", "series": ["Adsorption of compounds of Zr on bare CoSi₂(111), ending in a Si–Co–Si trilayer, changing the ligands", "Adsorption of ZrCp(NMe2)3 on bare silicides and aluminides, changing the compound"], "definition": "The energy of the slab with one adsorbate, less those of the relaxed clean slab and the free adsorbate, so that a negative one means binding. It has no zero-point, thermal or spin–orbit term.", "method": "Plane-wave PAW DFT, with a dipole correction and Gaussian smearing of 0.2 eV, extrapolated to none. r²SCAN+rVV10 relaxed the slabs at a cutoff of 570 eV with a shifted 3×3 mesh. rev-vdW-DF2 and vdW-DF2 each relaxed the lowest structure and its references again, with no search of its own (so a looser form may be lower in it) and with the slab scaled to its own lattice, at 510 eV (570 for vdW-DF2). The free adsorbate is in a box, at Γ with 0.01 eV of smearing, relaxed from a conformer that the learned potential OrbMol chose. The DFT code's cutoffs are the middle of a smooth edge, and its single points have its search for lower electronic states. The slab's runs have no spin.", "slab": "The slab was cut from the bulk crystal, with 3 Si–Co–Si trilayers. The lowest is held at the bulk's places. Its cell has 54 Si and 27 Co, and one adsorbate on one side, which is 0.91 per nm².", "search": "The learned potential PET-MAD with D3 and another learned potential proposed poses from 240 starts and 48 further moves. DFT took a few steps in 11 trials, and went on to relax 3. The search was for the whole molecule, and didn't look for its reactions, whose products may lie much lower. A further search with PET-MAD, from 80 more starts, let the molecule's ligands slip on its metal, and DFT's trials include its best whole poses. Starts were put in contact, so a barrier may lie between the gas and a structure here.", "known_errors": "This sort of face wasn't checked against measurements. On others r²SCAN+rVV10 mostly bound small adsorbates too strongly, with mean errors of 23% for atoms, radicals and CO on bare metals, 31% for other molecules there and 41% on bare conducting compounds. Against the RPA on its own structures, on Cu, Ru, Mo and TiN, r²SCAN+rVV10 bound molecules more strongly by 0.42 eV on average (44%, in 38 cases), and atoms and radicals by 0.45 eV (12%, in 17). rev-vdW-DF2 did so by 21% and 13%. In 70 random cases, two searches that were at least as thorough as this one differed by over 0.05 eV in five (by up to 1.2 eV, or about 50%), and in a sixth only one of them found a minimum with the molecule whole. So a lower structure is missed in a few per cent or more. In 25 cases, 1.3 to 2 times the area moved the energy by 0.02 eV on average (1%), and 0.19 at most. On ten metallic faces two more held layers moved CO's and O's energies by 0.06 eV on average (2%), and by 0.13 at most.", "notes": ["A ligand has slipped or loosened, so that 1 of the molecule's 5 Zr–C bonds are still near a normal length."], "doubts": ["Some of these results are doubtful; see the notes after them."], "adsorption_energy_eV": {"r²SCAN+rVV10": -2.95, "rev-vdW-DF2": -2.42, "vdW-DF2": -0.72}, "agreement": "The 3 functionals agree on the sign. They span 2.23 eV, or 76% of r²SCAN+rVV10's value.", "in_r²SCAN+rVV10": {"geometry": {"about": "A bond here is a distance within 0.4 Å of the sum of two covalent radii, or 0.3 Å with H.", "binding": "3 of its N are each bonded to 1 Si of the surface; its Zr is bonded to 3 Co of the surface. Within the adsorbate 3 Zr–C bonds opened.", "bonds_to_the_surface": {"adsorbate N (which had bonds to 2 C and 1 Zr) to surface Si": {"ang": [1.86, 1.86, 1.86], "bond_index_ICOBI": [0.63, 0.62, 0.62]}, "adsorbate Zr (which had bonds to 5 C and 3 N) to surface Co": {"ang": [3.22, 3.22, 3.23], "bond_index_ICOBI": [0.19, 0.19, 0.19]}}, "height_of_its_lowest_Zr_over_the_outermost_Si_ang": 1.85, "its_most_changed_bonds_free_and_adsorbed_ang": {"Zr–C": [[2.536, 4.272], [2.561, 4.163], [2.567, 3.415], [2.588, 3.202]], "Zr–N": [[2.061, 2.316], [2.061, 2.294], [2.073, 2.255]], "C–C": [[1.414, 1.375], [1.411, 1.449], [1.418, 1.452], [1.409, 1.377]]}, "largest_move_in_the_slab_but_for_H_ang": {"Si": 0.14}, "shortest_distance_to_its_periodic_images_ang": 3.31}, "parts_of_the_energy_eV": {"straining_the_slab": 0.25, "straining_the_adsorbate": 3.94, "between_its_periodic_images_without_the_slab": -0.04, "joining_the_two_in_those_shapes": -7.1}, "rVV10's_term_within_the_whole_eV": -1.2, "bader_charges_e": {"net_on_the_adsorbate's_atoms": -0.82, "at_its_closest_bonds_before_and_after": {"adsorbate N (which had bonds to 2 C and 1 Zr)": [-1.25, -1.5], "surface Si": [0.41, 0.9], "adsorbate Zr (which had bonds to 5 C and 3 N)": [2.31, 2.06], "surface Co": [-1.02, -1.08]}}, "dipole_of_the_free_adsorbate_debye": 0.41, "work_function_clean_and_covered_eV": [5.33, 4.24], "d_band_centre_of_the_clean_site_from_the_fermi_level_eV": {"Co": -1.28}, "other_relaxed_structures": [{"binding": "3 of its N are each bonded to 1 Si of the surface.", "closest_bonds": ["adsorbate N (which had bonds to 2 C and 1 Zr) to surface Si, 1.87 Å", "adsorbate N (which had bonds to 2 C and 1 Zr) to surface Si, 1.87 Å"], "energy_from_the_same_zero_eV": -2.76}], "structure": {"about": "In Å, from the slab's nearest atom, with z along the outward normal.", "cell_ang": [[11.259, 0.0, 0.0], [-5.629, 9.75, 0.0], [0.0, 0.0, 32.0]], "adsorbate": ["Zr 1.93 -1.11 1.77", "C 1.69 0.10 4.72", "C 2.18 -1.17 4.22", "C 1.46 -2.17 4.98", "C 0.53 -1.55 5.78", "C 0.67 -0.14 5.61", "H 2.05 1.08 4.45", "H 3.25 -1.32 4.05", "H 1.65 -3.23 4.97", "H -0.17 -2.04 6.44", "H 0.08 0.62 6.11", "C 3.77 1.34 2.52", "N 3.95 0.02 1.89", "C 5.16 -0.60 2.47", "H 3.89 1.24 3.60", "H 4.53 2.04 2.14", "H 2.79 1.76 2.29", "H 5.01 -0.81 3.53", "H 6.00 0.09 2.36", "H 5.41 -1.52 1.94", "C -0.23 1.38 2.44", "N -0.01 0.04 1.86", "C -0.85 -0.94 2.56", "H -1.28 1.65 2.31", "H 0.03 1.37 3.49", "H 0.39 2.12 1.91", "H -0.76 -0.80 3.64", "H -1.90 -0.86 2.25", "H -0.54 -1.96 2.31", "C 3.19 -3.81 2.53", "N 1.94 -3.40 1.87", "C 0.82 -4.19 2.42", "H 3.48 -4.82 2.21", "H 3.07 -3.79 3.61", "H 4.01 -3.14 2.24", "H -0.06 -4.09 1.78", "H 1.10 -5.25 2.44", "H 0.57 -3.86 3.42"], "nearest_atoms_of_the_slab": ["Si 0.00 0.00 0.00", "Si 1.97 -3.36 0.01", "Si 3.90 0.01 0.03", "Si -1.81 -3.28 -0.10", "Si 5.71 -3.28 -0.10", "Si 1.96 3.22 -0.09", "Si 5.71 3.21 -0.18", "Si 3.82 -6.53 -0.18", "Si 7.59 -0.02 -0.17", "Co 0.14 -2.17 -0.68", "Co 3.78 -2.16 -0.68", "Co 1.95 0.99 -0.67", "Co -1.81 1.06 -0.82", "Si 0.07 -4.34 -1.48", "Si 1.96 -1.11 -1.52", "Co 5.72 1.06 -0.81", "Co -1.80 -5.45 -0.72", "Co 1.95 -5.46 -0.82", "Si 0.11 2.12 -1.48", "Co 0.07 4.30 -0.72", "Si 5.69 -1.13 -1.48", "Co 7.58 -2.19 -0.71", "Si 3.80 2.12 -1.48", "Si 3.84 -4.33 -1.48", "Si -1.77 -1.14 -1.48"]}}, "as_the_other_functionals_relaxed_it": {"rev-vdW-DF2": {"lattice_longer_by_percent": 0.8, "bond_from_its_N_to_Si_ang": 1.87}, "vdW-DF2": {"lattice_longer_by_percent": 3.1, "bond_from_its_N_to_Si_ang": 1.91}}, "orbital_levels_from_the_vacuum_eV": {"about": "An empty level within 1.2 eV of the vacuum is left out.", "r²SCAN+rVV10": {"free_adsorbate": {"highest_filled": -4.51}}}, "notes_on_the_results": {"doubts": ["It counts as whole, but has 4 Zr–C bonds stretched by over 18%, and so has gone part of the way to a reaction."]}, "runs_below": "They are those on the slab with its adsorbate, and any that ran out of memory. The references' had like inputs, and are left out with their warnings. The first steps were stopped after six on purpose, which the DFT code can call a failure.", "run_times": ["run in the DFT code that needed more memory, 3 runs: 65 to 762 s each on 8 vCPUs (AMD EPYC, Intel Xeon).", "relaxations with a learned potential, and not DFT (119 atoms): 54 s on one shared H100.", "search for poses with the learned potential PET-MAD-S 1.6.0 and D3, 2 runs (119 atoms): 1,776 to 2,149 s each on 16 vCPUs (AMD EPYC, Intel Xeon).", "r²SCAN+rVV10 first steps from several poses in the DFT code, 3 runs (119 atoms): 1,755 to 4,494 s each on 8 vCPUs (AMD EPYC, Intel Xeon).", "r²SCAN+rVV10 relaxation, 3 runs (119 atoms): 1,031 to 2,597 s each on 8 vCPUs (AMD EPYC, Intel Xeon).", "r²SCAN+rVV10 single point (119 atoms): 768 s on 16 vCPUs (Intel Xeon).", "r²SCAN+rVV10 single point (119 atoms): 883 s on 8 vCPUs (Intel Xeon).", "rev-vdW-DF2 relaxation (119 atoms): 607 s on 8 vCPUs (Intel Xeon).", "rev-vdW-DF2 single point (119 atoms): 113 s on 8 vCPUs (AMD EPYC).", "vdW-DF2 relaxation (119 atoms): 368 s on 16 vCPUs (AMD EPYC).", "vdW-DF2 single point (119 atoms): 139 s on 8 vCPUs (AMD EPYC)."]}